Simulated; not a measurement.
{"formula": "C22H22Cl2S2", "space_group": "P-1", "property": "band gap", "method": {"name": "HSE06, without phonons or spin–orbit coupling, but for the values that name the coupling", "program": "dft", "known_error": ""}, "notes": ["HSE06's band edges were sought on its k-mesh, at points where the ground state's bands lie at or near their edges, and where its own levels pointed to a narrower gap. So a place that symmetry doesn't fix is usually taken from those bands, and is only rough.", "Coordinates of k are in the reciprocal axes of the conventional cell."], "values": {"band_gap_eV": 3.25, "gap_type": "indirect", "valence_top_at": "near k = (−0.26, 0.54, 0.28)", "conduction_bottom_at": "zone-boundary point k = (0.5, 0, −0.5)", "least_direct_gap_eV": 3.4, "least_direct_gap_at": "near k = (0.36, 0.22, −0.3)", "band_gap_with_spin_orbit_eV": 3.25}, "structure": {"cell": {"a": 5.223, "b": 7.706, "c": 11.87, "alpha": 100.67, "beta": 91.72, "gamma": 102.82}, "sites": [["C", "2i", 0.0732, 0.4991, 0.2976], ["C", "2i", 0.0654, 0.3753, 0.7189], ["C", "2i", 0.2332, 0.7203, 0.4593], ["C", "2i", 0.2492, 0.5477, 0.3997], ["C", "2i", 0.3003, 0.9205, 0.101], ["C", "2i", 0.2611, 0.3881, 0.8159], ["C", "2i", 0.3806, 0.8053, 0.563], ["C", "2i", 0.4257, 0.7583, 0.0887], ["C", "2i", 0.387, 0.2264, 0.8073], ["C", "2i", 0.4248, 0.4558, 0.4467], ["C", "2i", 0.4525, 0.2821, 0.3915], ["H", "2i", 0.1656, 0.9123, 0.027], ["H", "2i", 0.1899, 0.9297, 0.1777], ["H", "2i", 0.165, 0.4063, 0.8969], ["H", "2i", 0.2736, 0.632, 0.0787], ["H", "2i", 0.2341, 0.1005, 0.7985], ["H", "2i", 0.3389, 0.2158, 0.3117], ["H", "2i", 0.3628, 0.9383, 0.6062], ["H", "2i", 0.4509, 0.047, 0.1106], ["H", "2i", 0.4148, 0.513, 0.8213], ["H", "2i", 0.5333, 0.7475, 0.0108], ["H", "2i", 0.5054, 0.7857, 0.2705], ["S", "2i", 0.0149, 0.8122, 0.391], ["Cl", "2i", -0.0225, 0.699, 0.8056]], "relaxed_in": "r²SCAN+rVV10", "starting_structure": "a measured one from the Crystallography Open Database"}, "ground_state": {"method": "r²SCAN+rVV10", "program": "dft", "energy_above_hull_meV_per_atom": 108, "band_gap_eV": 2.65, "magnetic_order": "none"}, "notes_on_the_results": {"notes": ["Spin–orbit coupling doesn't change the gap in r²SCAN on this structure, and so is taken not to change HSE06's."]}, "run_times": {"this_property": ["HSE06 single point with band energies (48 atoms, 24 k-points, bands at 7 k-points): 28 s on 32 vCPUs (AMD EPYC).", "r²SCAN single point, 2 runs (48 atoms): 7 s (24 k-points) and 18 s (105 k-points) on 16 vCPUs (AMD EPYC).", "r²SCAN single point with band energies, 3 runs (48 atoms, 24 k-points): from 12 s (bands at 45 k-points) to 20 s (bands at 111 k-points) on 16 vCPUs (AMD EPYC), summing to 48 s.", "r²SCAN+SOC single point with band energies (48 atoms, 24 k-points, with a search for the band edges over many further k-points): 21 s on 16 vCPUs (AMD EPYC).", "Together these used 40 vCPU-minutes.", "Of these, the runs added for a study of the band edges with spin–orbit coupling (methods run: r²SCAN, r²SCAN+SOC) used 25 vCPU-minutes.", "A calculation may also rest on runs that weren't added for it."]}}